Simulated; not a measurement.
{"material": "GaN with Mg on 4.17% of the cation sites and Sn on 4.17% of the cation sites, stress-free", "series": ["GaN with 2 Mg on cation sites and 2 X on cation sites, in a cell of 48 formula units, stress-free: the element X changes", "GaN with 2 X on cation sites and 2 Sn on cation sites, in a cell of 48 formula units, stress-free: the element X changes", "GaN with n Mg on cation sites and n Sn on cation sites, in a cell of 48 formula units, stress-free: the number n changes"], "method": "Plane-wave PAW DFT in our DFT code, with static nuclei, in a neutral periodic cell of 48 formula units, Ga44Mg2Sn2N48. Structures were searched with the learned potential PET-MAD, which also proposed the steps, and relaxed on r²SCAN+rVV10's forces at the k-point (¼, ¼, ¼). Values in r²SCAN, PBEsol and LDA are each relaxed again in that functional, on its own lattice, and HSE06's are single points on the r²SCAN+rVV10 structures. Energies, gaps and charges are taken on four k-points that include Γ, after a search for lower electronic states, which also tries spin in the main method, and in the others if the gap is narrow. A gap is between the last filled and the first empty level there, a defect's included. The smooth cutoff is centred at 570 eV, or 510 eV in HSE06. The cell's size and c/a are free, and it keeps its hexagonal or cubic shape. The cations are in one fixed quasi-random arrangement. Coordinations are Hoppe's effective ones, with their weighted bond lengths. The layered structure is the wurtzite's own cell, relaxed with each column's mean buckling held at zero, so it needn't be a minimum. Rock salt and zinc blende have a quasi-random arrangement of their own. Two cells' levels are lined up by the mean electrostatic potential at their N atoms. There is no vibrational, surface or interface energy.", "known_errors": ["The checks against measurements give mean differences, for r²SCAN+rVV10 unless another method is named. Our marks were set beforehand. A value's is in brackets, and changes between compositions or stresses have to be within 50% of their size, with 80% going the right way.", "The lattice constant a, against AlScN and GaScN films: 0.8% off on 13 values (mark 1%); the changes are 31% off; 9 of 9 go the right way. This met our marks.", "The ratio c/a, against AlScN, AlBN, GaScN and ZnMgO films: 0.9% off on 20 values (mark 1.5%); the changes are 33% off; 12 of 12 go the right way. This met our marks.", "The HSE06 gap, against AlScN, AlBN, AlYN and ZnMgO films: 12% off on 13 values (mark 10%); the changes are 39% off; 7 of 8 go the right way. This missed our marks.", "The dopant's share past which rock salt is lower than wurtzite, against where it first appears in films: 33% off on 4 values (mark 25%). This missed our marks. It's 49% against 35 to 40% in AlScN, 37% against 58% in ZnMgO, and 19% against 30% in AlCrN.", "Other dopants weren't checked, nor the effects of vacancies or strain.", "VASP's r²SCAN+rVV10 differs by 1% on 7 energies (of 339 meV per formula unit on average).", "In undoped crystals, on 33 energies (of 350 meV per formula unit on average), the differences from the RPA are 3% for r²SCAN+rVV10, 5% for r²SCAN, 9% for PBEsol, 6% for LDA and 4% for HSE06.", "A doped cell's stress-free phases are searched twice, the second time harder. So a lower form may remain.", "Another quasi-random arrangement of the dopants changed 36 energies between phases by 5% on average, and 27 meV per formula unit at most."], "energy_over_the_wurtzite_phase_meV_per_formula_unit": {"layered hexagonal (held flat)": {"r²SCAN+rVV10": 450.3, "r²SCAN": 456.3, "PBEsol": 430.4, "LDA": 447.0, "HSE06": 452.1, "methods_agree_on_the_sign": "yes"}, "rock salt": {"r²SCAN+rVV10": 808.0, "r²SCAN": 863.3, "PBEsol": 779.4, "LDA": 796.1, "HSE06": 873.5, "methods_agree_on_the_sign": "yes"}, "zinc blende": {"r²SCAN+rVV10": 23.3, "r²SCAN": 23.6, "PBEsol": 20.7, "LDA": 20.3, "HSE06": 28.8, "methods_agree_on_the_sign": "yes"}}, "lowest_of_these": {"r²SCAN+rVV10": "wurtzite", "r²SCAN": "wurtzite", "PBEsol": "wurtzite", "LDA": "wurtzite", "HSE06": "wurtzite"}, "changes": {"from": "GaN, stress-free", "the layered hexagonal (held flat) phase's energy over the wurtzite phase's, in meV per formula unit": {"r²SCAN+rVV10": -39.9, "r²SCAN": -39.1, "PBEsol": -37.7, "LDA": -40.0, "HSE06": -37.6, "methods_agree_on_the_sign": "yes"}, "the rock salt phase's energy over the wurtzite phase's, in meV per formula unit": {"r²SCAN+rVV10": -83.3, "r²SCAN": -83.8, "PBEsol": -81.1, "LDA": -84.5, "HSE06": -81.6, "methods_agree_on_the_sign": "yes"}, "the zinc blende phase's energy over the wurtzite phase's, in meV per formula unit": {"r²SCAN+rVV10": 9.6, "r²SCAN": 9.6, "PBEsol": 9.1, "LDA": 9.5, "HSE06": 9.9, "methods_agree_on_the_sign": "yes"}, "the wurtzite phase's gap, in eV": {"r²SCAN+rVV10": -0.26, "r²SCAN": -0.26, "PBEsol": -0.25, "LDA": -0.28, "HSE06": -0.28, "methods_agree_on_the_sign": "yes"}, "the wurtzite phase's last filled and first empty levels, in eV": {"HSE06": [0.02, -0.26]}}, "phases": {"wurtzite": {"search": "PET-MAD relaxed 51 starts, of which 51 kept this phase, and r²SCAN+rVV10 refined 2.", "r²SCAN+rVV10": {"a_A": 3.197, "c_A": 5.199, "c_over_a": 1.626, "mean_u": 0.3772, "least_and_most_buckling_of_a_column_A": [0.58, 0.66], "volume_per_cation_site_A3": 23.0, "by_element": {"Ga": {"coordination": 4.0, "bond_A": 1.946, "bader_charge_e": 1.66}, "Mg": {"coordination": 4.0, "bond_A": 2.041, "bader_charge_e": 1.7}, "Sn": {"coordination": 4.0, "bond_A": 2.047, "bader_charge_e": 2.04}, "N": {"coordination": 4.0, "bond_A": 1.953, "bader_charge_e": -1.68}}}, "r²SCAN": {"a_A": 3.204, "c_A": 5.21}, "PBEsol": {"a_A": 3.202, "c_A": 5.21}, "LDA": {"a_A": 3.172, "c_A": 5.165}, "gap_eV": {"r²SCAN+rVV10": 2.11, "r²SCAN": 2.1, "PBEsol": 1.64, "LDA": 1.85, "HSE06": 2.98}}, "layered hexagonal (held flat)": {"r²SCAN+rVV10": {"a_A": 3.326, "c_A": 4.699, "c_over_a": 1.413, "mean_u": 0.5, "least_and_most_buckling_of_a_column_A": [0.0, 0.0], "volume_per_cation_site_A3": 22.5, "by_element": {"Ga": {"coordination": 3.5, "bond_A": 1.94, "bader_charge_e": 1.7}, "Mg": {"coordination": 4.1, "bond_A": 2.076, "bader_charge_e": 1.71}, "Sn": {"coordination": 4.5, "bond_A": 2.079, "bader_charge_e": 2.16}, "N": {"coordination": 3.6, "bond_A": 1.95, "bader_charge_e": -1.72}}}, "r²SCAN": {"a_A": 3.326, "c_A": 4.743}, "PBEsol": {"a_A": 3.332, "c_A": 4.718}, "LDA": {"a_A": 3.303, "c_A": 4.668}, "gap_eV": {"r²SCAN+rVV10": 1.68, "r²SCAN": 1.65, "PBEsol": 1.2, "LDA": 1.45, "HSE06": 2.51}, "last_filled_and_first_empty_levels'_shifts_from_the_wurtzite_phase_eV": {"HSE06": [0.5, 0.03]}}, "rock salt": {"search": "PET-MAD relaxed 51 starts, of which 51 kept this phase, and r²SCAN+rVV10 refined 2.", "r²SCAN+rVV10": {"a_A": 4.232, "volume_per_cation_site_A3": 18.95, "by_element": {"Ga": {"coordination": 6.0, "bond_A": 2.109, "bader_charge_e": 1.76}, "Sn": {"coordination": 6.0, "bond_A": 2.149, "bader_charge_e": 2.26}, "Mg": {"coordination": 6.0, "bond_A": 2.191, "bader_charge_e": 1.72}, "N": {"coordination": 6.0, "bond_A": 2.114, "bader_charge_e": -1.77}}}, "r²SCAN": {"a_A": 4.241}, "PBEsol": {"a_A": 4.243}, "LDA": {"a_A": 4.205}, "gap_eV": {"r²SCAN+rVV10": 1.09, "r²SCAN": 1.06, "PBEsol": 0.45, "LDA": 0.5, "HSE06": 1.84}, "last_filled_and_first_empty_levels'_shifts_from_the_wurtzite_phase_eV": {"HSE06": [0.11, -1.03]}}, "zinc blende": {"search": "PET-MAD relaxed 51 starts, of which 51 kept this phase, and r²SCAN+rVV10 refined 2.", "r²SCAN+rVV10": {"a_A": 4.516, "volume_per_cation_site_A3": 23.02, "by_element": {"Ga": {"coordination": 4.0, "bond_A": 1.947, "bader_charge_e": 1.65}, "Sn": {"coordination": 4.0, "bond_A": 2.049, "bader_charge_e": 2.02}, "Mg": {"coordination": 4.0, "bond_A": 2.034, "bader_charge_e": 1.69}, "N": {"coordination": 4.0, "bond_A": 1.953, "bader_charge_e": -1.67}}}, "r²SCAN": {"a_A": 4.526}, "PBEsol": {"a_A": 4.525}, "LDA": {"a_A": 4.483}, "gap_eV": {"r²SCAN+rVV10": 1.66, "r²SCAN": 1.65, "PBEsol": 1.2, "LDA": 1.4, "HSE06": 2.54}, "last_filled_and_first_empty_levels'_shifts_from_the_wurtzite_phase_eV": {"HSE06": [0.22, -0.22]}}}, "r²SCAN+rVV10_structure_of_the_wurtzite_phase": {"cell_A": [[9.59, 0.0, 0.0], [0.0, 11.073, 0.0], [0.0, 0.0, 10.397]], "fractional_positions": {"Ga": "0.0003 0.0009 0.9993; 0.1668 0.2493 0.9988; 0.0007 0.1665 0.2497; 0.1639 0.4150 0.2460; 0.0006 0.9994 0.4998; 0.1660 0.2463 0.5004; 0.0001 0.1668 0.7492; 0.1643 0.4155 0.7530; 0.9992 0.5000 0.9994; 0.1655 0.7509 0.9993; 0.0039 0.6662 0.2514; 0.1653 0.9176 0.2510; 0.9954 0.4996 0.5022; 0.1626 0.7552 0.5009; 0.0006 0.6661 0.7496; 0.1672 0.9184 0.7507; 0.3327 0.0008 0.9993; 0.4999 0.2494 0.9997; 0.3320 0.1676 0.2509; 0.4996 0.4111 0.2460; 0.5007 0.2438 0.5013; 0.3347 0.1642 0.7492; 0.3343 0.4993 0.0009; 0.4986 0.7518 0.9945; 0.3290 0.6689 0.2469; 0.4989 0.9216 0.2513; 0.5008 0.7566 0.5046; 0.3311 0.6694 0.7523; 0.4984 0.9192 0.7503; 0.6670 0.0005 0.9993; 0.8333 0.2489 0.9986; 0.6673 0.1655 0.2499; 0.8366 0.4122 0.2505; 0.6673 0.9989 0.5001; 0.8334 0.2478 0.5007; 0.6652 0.1655 0.7485; 0.8333 0.4162 0.7499; 0.6661 0.4971 0.9956; 0.8356 0.7517 0.9950; 0.8356 0.9216 0.2511; 0.6726 0.4973 0.5063; 0.8367 0.7527 0.5041; 0.6681 0.6663 0.7500; 0.8342 0.9183 0.7498", "Mg": "0.3329 0.0012 0.4989; 0.5018 0.4137 0.7532", "Sn": "0.3329 0.4996 0.5002; 0.6668 0.6675 0.2500", "N": "0.0004 0.0015 0.1869; 0.1655 0.2502 0.1865; 0.9991 0.1660 0.4378; 0.1569 0.4139 0.4347; 0.0001 0.0008 0.6883; 0.1667 0.2504 0.6887; 0.0000 0.1668 0.9374; 0.1661 0.4171 0.9408; 0.9985 0.5008 0.1880; 0.1653 0.7506 0.1870; 0.9989 0.6649 0.4392; 0.1587 0.9143 0.4350; 0.0001 0.4995 0.6892; 0.1652 0.7512 0.6887; 0.0002 0.6661 0.9378; 0.1655 0.9164 0.9399; 0.3319 0.0008 0.1884; 0.5007 0.2467 0.1882; 0.3323 0.1758 0.4346; 0.5097 0.4139 0.4357; 0.3320 0.9985 0.6956; 0.5001 0.2421 0.6855; 0.3329 0.1671 0.9391; 0.4991 0.4161 0.9487; 0.3329 0.5005 0.1929; 0.4927 0.7542 0.1840; 0.3336 0.6753 0.4356; 0.5082 0.9142 0.4351; 0.3262 0.5038 0.6949; 0.4999 0.7501 0.6913; 0.3321 0.6668 0.9400; 0.5005 0.9176 0.9393; 0.6677 0.9995 0.1872; 0.8339 0.2484 0.1873; 0.6687 0.1651 0.4372; 0.8338 0.4145 0.4376; 0.6679 0.9982 0.6884; 0.8333 0.2496 0.6884; 0.6668 0.1663 0.9377; 0.8341 0.4158 0.9384; 0.6687 0.4928 0.1865; 0.8416 0.7545 0.1854; 0.6675 0.6659 0.4473; 0.8338 0.9162 0.4383; 0.6740 0.5034 0.6890; 0.8349 0.7515 0.6906; 0.6673 0.6668 0.9410; 0.8338 0.9176 0.9380"}}, "run_times": ["one phase's search with PET-MAD, and its r²SCAN+rVV10 relaxations in our DFT code, 6 runs (96 atoms): 88 to 343 s each on 8 vCPUs (AMD EPYC, AMD EPYC 9755, Intel Xeon).", "one route's r²SCAN+rVV10 relaxations and elastic bands in our DFT code, with starts and steps from PET-MAD (96 atoms): 1,065 s on 8 vCPUs (AMD EPYC 9755).", "r²SCAN+rVV10 single points in our DFT code, with a search for lower electronic states and Bader charges (96 atoms): 875 s on 8 vCPUs (AMD EPYC 9755).", "the phases, bands and saddle relaxed again in r²SCAN, in our DFT code, with steps from PET-MAD (96 atoms): 721 s on 8 vCPUs (AMD EPYC 9755).", "r²SCAN single points in our DFT code, with a search for lower electronic states (96 atoms): 201 s on 8 vCPUs (AMD EPYC 9755).", "the phases, bands and saddle relaxed again in PBEsol, in our DFT code, with steps from PET-MAD (96 atoms): 444 s on 8 vCPUs (AMD EPYC 9755).", "PBEsol single points in our DFT code, with a search for lower electronic states (96 atoms): 280 s on 8 vCPUs (AMD EPYC 9755).", "the phases, bands and saddle relaxed again in LDA, in our DFT code, with steps from PET-MAD (96 atoms): 545 s on 8 vCPUs (AMD EPYC 9755).", "LDA single points in our DFT code, with a search for lower electronic states (96 atoms): 228 s on 8 vCPUs (AMD EPYC 9755).", "HSE06 single points in our DFT code, with a search for lower electronic states (96 atoms): 60 s on one H100."]}